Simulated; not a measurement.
{"material": "amorphous Hf₉₀Ba₁₀ oxide", "family": "amorphous high-κ oxides", "design": {"base": "Hf", "second": "Ba", "second_percent": 10, "third": null, "third_percent": 0, "fourth": null, "fourth_percent": 0, "nitrogen": 0}, "nominal_atomic_percent": {"Ba": 3.45, "Hf": 31.03, "O": 65.52}, "method": "One cell of this glass, which learned potentials quenched from the melt and DFT then relaxed. One cell's values scatter about the glass's. Springs kept the hot anions from pairing. So fast a quench leaves more disorder than a real glass has, and the composition may really crystallise or unmix. VASP then calculated the cells in r²SCAN+rVV10 at one k-point, without spin. A cell counts as relaxed if no force is over 0.15 eV/Å. A learned potential proposes how the ions follow a strain or a field, and directions in which it slides are pinned. That can leave one cell's modulus a fifth too high. The moduli are Voigt's averages, an upper bound. Neighbours are counted within 1.32 times the cation's usual distance to its three nearest anions, and their means are over the cations. The mean bond length averages each kind of bond's median. The formation energy is from the elements' crystals and molecules, whose runs had their own cutoff and k-meshes, with no correction. The electrons' responses are plain r²SCAN's. The spectrum is of independent electrons on a finer mesh, with the empty bands raised by HSE06's shift. Tauc's line is fitted where α is 30,000 to 200,000 per cm, and no gap is given where it ends well below the cells' lowest transitions. The index is at 633 nm, from ε∞ in a finite field, with that spectrum's dispersion.", "check_against_measurements": {"summary": "Against measurements on dense films and bulk glasses of oxides and oxynitrides, this method's mean error, and its root-mean-square error in a change, were: density 1% low and 5% (45 cases); Young's modulus 18% low and 21% (29 cases); index 1% high and 3% (34 cases); dielectric constant κ 3% low and 37% (76 cases); Tauc gap 13% low and 23% (31 cases, and 1 with no value). Over amorphous materials of all sorts, they were 1% high and 2% for 50 bond lengths, and 1% high and 13% for 53 coordination numbers. No formation energy or thermal conductivity was compared.", "properties": {"density": {"bar": "met", "least_change_taken_as_resolved": "12%"}, "Young's modulus": {"bar": "missed, with an error in a change of 21% (23% among films), against a bar of 11% and 64% for predicting no change", "least_change_taken_as_resolved": "26%"}, "refractive index": {"bar": "missed, with an error in a change of 4.1% among films, against a bar of 3.5% and 19% for predicting no change", "least_change_taken_as_resolved": "7%"}, "dielectric constant κ": {"bar": "missed, with an error in a change of 37% (45% among films), against a bar of 15% and 90% for predicting no change", "least_change_taken_as_resolved": "57%"}, "Tauc gap": {"bar": "missed, with an error in a change of 23%, against a bar of 9% and 39% for predicting no change", "least_change_taken_as_resolved": "26%"}, "mean bond length": {"bar": "missed, with an error in a change of 2.7% among films, against a bar of 2% and 22% for predicting no change", "least_change_taken_as_resolved": "4%"}, "mean coordination number": {"bar": "missed, with an error in a change of 13% (15% among films), against a bar of 10% and 69% for predicting no change", "least_change_taken_as_resolved": "17%"}}}, "atoms_in_the_cell": {"Ba": 3, "Hf": 31, "O": 65}, "density_g_per_cm3": 8.93, "youngs_modulus_gpa": 106.895, "mean_coordination": 6.324, "mean_bond_length_angstrom": 2.181, "formation_energy_ev_per_atom": -3.66, "static_dielectric_constant": 17.693, "refractive_index": 2.055, "tauc_gap_ev": 5.266, "bulk_modulus_gpa": 112.597, "shear_modulus_gpa": 39.833, "electronic_dielectric_constant": 4.102, "hse06_gap_between_levels_at_gamma_ev": 5.036, "failures": [], "structure_from_the_learned_potential": {"cubic_cell_side_angstrom": 10.999, "positions_angstrom": {"Ba": [[8.484, 1.145, 2.841], [1.352, 0.747, 3.211], [2.649, 3.536, 0.817]], "Hf": [[2.929, 4.417, 7.544], [5.317, 7.233, 6.417], [9.661, 4.578, 2.863], [3.177, 10.653, 6.179], [10.477, 0.912, 10.561], [8.475, 1.406, 7.224], [5.493, 9.408, 8.875], [0.883, 4.201, 4.805], [3.853, 6.766, 10.157], [1.89, 7.425, 5.888], [4.234, 8.649, 3.678], [6.611, 4.699, 8.253], [0.105, 9.916, 7.016], [7.487, 9.524, 5.365], [10.089, 8.154, 3.854], [7.09, 1.275, 10.263], [6.57, 4.456, 0.405], [5.152, 1.333, 3.933], [6.622, 8.05, 0.854], [10.234, 6.727, 0.916], [9.137, 9.061, 9.855], [9.546, 3.891, 10.405], [7.742, 3.974, 5.353], [5.639, 5.036, 3.33], [5.174, 1.964, 7.693], [0.79, 7.008, 8.986], [9.555, 6.483, 6.623], [2.532, 0.852, 9.188], [1.586, 9.189, 0.627], [2.167, 6.279, 2.787], [4.498, 10.801, 1.266]], "O": [[5.34, 5.353, 10.008], [9.139, 2.14, 9.091], [1.295, 10.476, 5.382], [10.231, 2.535, 0.744], [6.056, 0.828, 2.198], [0.309, 10.728, 0.941], [4.206, 10.946, 8.095], [2.991, 6.163, 0.924], [5.719, 3.194, 4.333], [6.48, 6.205, 1.583], [7.182, 8.734, 9.787], [6.849, 0.621, 8.243], [3.365, 6.072, 6.375], [7.655, 2.714, 0.523], [2.406, 4.367, 3.488], [8.586, 7.67, 5.35], [6.015, 2.829, 9.499], [3.682, 8.679, 5.918], [9.748, 7.773, 8.249], [2.228, 8.034, 10.115], [7.901, 4.788, 9.752], [0.432, 5.325, 1.869], [8.956, 9.72, 3.741], [4.933, 8.36, 10.788], [4.2, 1.433, 5.955], [3.578, 1.344, 2.233], [4.257, 6.515, 3.371], [8.42, 4.907, 7.118], [1.058, 1.933, 9.911], [4.847, 4.049, 7.331], [7.753, 4.141, 3.261], [3.906, 10.621, 4.212], [5.561, 0.008, 10.531], [5.135, 3.947, 1.668], [5.686, 9.204, 2.164], [8.892, 2.271, 5.506], [8.908, 5.021, 0.972], [4.404, 7.816, 8.351], [1.632, 0.214, 7.594], [6.943, 2.851, 6.989], [0.493, 8.013, 2.09], [8.61, 10.938, 10.796], [2.321, 7.996, 3.967], [5.978, 8.305, 4.698], [2.845, 10.75, 10.823], [9.694, 4.925, 4.963], [10.729, 5.534, 10.119], [6.709, 0.309, 4.84], [2.415, 5.601, 9.096], [3.092, 9.365, 1.947], [6.554, 6.547, 7.734], [10.883, 8.161, 10.546], [8.669, 8.101, 0.683], [10.472, 10.448, 8.993], [1.707, 3.413, 6.379], [0.537, 6.031, 7.123], [3.417, 2.555, 8.69], [10.873, 3.03, 3.524], [10.93, 8.283, 5.683], [0.865, 6.184, 4.497], [1.44, 8.482, 7.641], [9.106, 10.558, 6.585], [9.353, 6.631, 2.854], [6.31, 5.584, 5.223], [6.357, 9.111, 7.053]]}}, "structure_relaxed_by_dft": {"cubic_cell_side_angstrom": 10.911, "positions_angstrom": {"Ba": [[8.442, 1.061, 2.789], [1.3, 0.725, 3.227], [2.592, 3.498, 0.811]], "Hf": [[2.874, 4.402, 7.48], [5.311, 7.161, 6.36], [9.605, 4.47, 2.799], [3.144, 10.575, 6.116], [10.36, 0.901, 10.549], [8.377, 1.386, 7.205], [5.45, 9.372, 8.769], [0.843, 4.206, 4.816], [3.858, 6.728, 10.087], [1.873, 7.412, 5.849], [4.21, 8.589, 3.648], [6.594, 4.686, 8.169], [0.077, 9.822, 6.984], [7.475, 9.412, 5.275], [10.112, 8.002, 3.839], [6.983, 1.284, 10.25], [6.602, 4.458, 0.424], [5.1, 1.323, 3.819], [6.561, 8.014, 0.845], [10.153, 6.652, 0.901], [9.061, 8.99, 9.792], [9.516, 3.822, 10.31], [7.675, 3.892, 5.279], [5.583, 5.001, 3.296], [5.099, 1.966, 7.654], [0.808, 6.947, 8.925], [9.426, 6.43, 6.61], [2.399, 0.894, 9.068], [1.561, 9.12, 0.614], [2.145, 6.25, 2.762], [4.435, 10.697, 1.194]], "O": [[5.414, 5.417, 9.929], [9.033, 2.089, 9.062], [1.278, 10.226, 5.316], [10.174, 2.531, 0.847], [6.022, 0.869, 2.01], [0.245, 10.627, 1.019], [4.084, 10.872, 8.027], [2.98, 6.115, 0.916], [5.722, 3.137, 4.295], [6.436, 6.192, 1.62], [7.106, 8.677, 9.715], [6.747, 0.597, 8.208], [3.317, 6.026, 6.298], [7.675, 2.718, 0.531], [2.404, 4.371, 3.522], [8.497, 7.545, 5.268], [5.956, 2.84, 9.46], [3.687, 8.615, 5.869], [9.668, 7.728, 8.206], [2.234, 7.987, 10.021], [7.893, 4.724, 9.648], [0.444, 5.226, 1.832], [9.015, 9.623, 3.742], [4.85, 8.379, 10.731], [4.192, 1.439, 5.887], [3.547, 1.333, 2.22], [4.212, 6.499, 3.331], [8.403, 4.757, 7.053], [0.941, 2.01, 9.793], [4.801, 4.057, 7.305], [7.672, 4.124, 3.188], [3.848, 10.556, 4.165], [5.425, 0.023, 10.367], [5.108, 3.918, 1.632], [5.669, 9.177, 2.161], [8.792, 2.176, 5.442], [8.827, 4.991, 0.931], [4.426, 7.712, 8.275], [1.532, 0.333, 7.424], [6.858, 2.803, 6.933], [0.534, 7.9, 2.063], [8.508, 10.85, 10.743], [2.281, 7.977, 3.936], [5.956, 8.202, 4.635], [2.715, 10.73, 10.736], [9.623, 4.847, 4.897], [10.673, 5.483, 10.031], [6.653, 0.24, 4.659], [2.42, 5.552, 9.058], [3.078, 9.264, 1.91], [6.677, 6.55, 7.616], [10.81, 8.101, 10.468], [8.602, 8.045, 0.686], [10.457, 10.374, 8.992], [1.653, 3.346, 6.361], [0.546, 5.958, 7.065], [3.346, 2.572, 8.649], [10.833, 2.967, 3.548], [10.78, 8.152, 5.739], [0.784, 6.208, 4.432], [1.465, 8.452, 7.615], [8.986, 10.431, 6.602], [9.301, 6.534, 2.821], [6.235, 5.5, 5.211], [6.311, 9.075, 6.962]]}}, "run_times": ["melt and quench on the learned potential PET-MAD-S 1.6 (with VASP's single points, to correct its pressure), 6 runs (99 to 101 atoms): 4,595 to 8,691 s each on 4 vCPUs (AMD EPYC, Intel Xeon).", "r²SCAN+rVV10 relaxation in VASP, 6 runs (99 to 101 atoms): 330 to 682 s each on 16 vCPUs (AMD EPYC, Intel Xeon).", "r²SCAN response to a field in VASP, 4 runs (99 to 101 atoms): 1,057 to 2,703 s each on 16 vCPUs (AMD EPYC, Intel Xeon).", "r²SCAN+rVV10 force constants in VASP, 4 runs (99 to 101 atoms): 780 to 1,183 s each on 16 vCPUs (AMD EPYC, Intel Xeon).", "r²SCAN+rVV10 elastic constants in VASP, 5 runs (99 to 101 atoms): 961 to 1,916 s each on 16 vCPUs (AMD EPYC, Intel Xeon).", "HSE06 levels in VASP, 4 runs (99 to 101 atoms): 208 to 614 s each on 16 vCPUs (AMD EPYC, Intel Xeon).", "r²SCAN optical spectrum in VASP, 4 runs (99 to 101 atoms): 631 to 825 s each on 16 vCPUs (AMD EPYC, Intel Xeon).", "r²SCAN+rVV10 elastic constants in VASP, with no result: 1,614 s on 16 vCPUs (AMD EPYC)."]}